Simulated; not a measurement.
{"formula": "As2Se3", "space_group": "P2_1/c", "property": "surface energy and band edges", "of": {"face": "(0 1 0)", "termination": "Se, with Se at 0.28 Å and As at 0.84 Å beneath it as cut"}, "method": {"name": "r²SCAN+rVV10 on a slab, with HSE06 for the band edges that are marked so", "program": "dft", "known_error": "In our tests on ten faces, ionisation energies were on average 0.4 eV off in HSE06 and 0.8 in r²SCAN, and up to 1.1 and 1.7 too low (MgO), and seven faces' affinities 0.3 and 0.4 eV off on average, and up to 0.9 and 1.2; the surface energy is untested."}, "notes": ["Layers, chains or molecules can stay where the learned potential left them, with forces under the limit, so the outer atoms' moves are unsure.", "The cut breaks no bond between nearest neighbours.", "The slab is bare and stoichiometric. A learned potential (PET-OMat) chose its cut and starting positions, from which r²SCAN+rVV10 relaxed it, with its middle held. A reconstruction may have been missed.", "The remaining notes are on the crystal's structure and ground state.", "The gap in r²SCAN+rVV10 is typically 20 to 30% too narrow, by our tests."], "structure": {"cell": {"a": 4.327, "b": 10.001, "c": 12.799, "beta": 109.23}, "sites": [["As", "4e", 0.1074, 0.1756, 0.4892], ["As", "4e", 0.374, 0.1972, 0.7646], ["Se", "4e", 0.1291, 0.6195, 0.5972], ["Se", "4e", 0.3164, 0.0914, 0.3468], ["Se", "4e", 0.4409, 0.7022, 0.3782]], "relaxed_in": "r²SCAN+rVV10", "starting_structure": "a measured one from the Crystallography Open Database", "slab": {"atoms": 60, "thickness_A": 30.0, "surface_cell": {"a": 4.33, "b": 12.09, "gamma": 90.5}}}, "values": {"surface_energy_J_per_m2": 0.18, "cleavage_energy_meV_per_A2": 22.6, "ionisation_energy_eV": 5.46, "electron_affinity_eV": 3.97, "ionisation_energy_hse06_eV": 5.71, "electron_affinity_hse06_eV": 3.72, "gap_at_face_eV": 1.5, "tensile_surface_stress_averaged_over_directions_N_per_m": 0.0, "outer_atoms_move_out_from_slab_middle_A": {"Se": -0.04}}, "ground_state": {"method": "r²SCAN+rVV10", "program": "dft", "energy_above_hull_meV_per_atom": 0, "magnetic_order": "none"}, "run_times": {"this_property": ["The learned potential PET-OMat, first guess at the structure, which DFT may not use (20 atoms): 9 s on 4 vCPUs (Intel Xeon).", "The learned potential PET-OMat, screening and relaxations of candidate slabs, 2 runs (at most 128 atoms): 3.3 min (1 face) and 12 min (14 faces) on 16 vCPUs (AMD EPYC).", "r²SCAN+rVV10 relaxation in a fixed cell, 7 runs (cell with vacuum): from 33 s (40 atoms, 8 k-points, 5 steps) to 5.5 min (100 atoms, 18 k-points, 8 steps) on 16 vCPUs (AMD EPYC), summing to 16 min.", "r²SCAN+rVV10 single point, 11 runs: from 11 s (40 atoms, 3 k-points, cell with vacuum) to 5.8 min (100 atoms, 39 k-points, cell with vacuum) on 16 vCPUs (AMD EPYC), summing to 17 min.", "r²SCAN+rVV10 single point (20 atoms, 30 k-points): 21 s on 4 vCPUs (AMD EPYC).", "r²SCAN+rVV10 single point with band energies, 3 runs: from 9 s (20 atoms, 45 k-points, bands at 1 k-point) to 4.2 min (100 atoms, 14 k-points, bands at 16 k-points, cell with vacuum) on 16 vCPUs (AMD EPYC), summing to 5.5 min.", "r²SCAN+rVV10 single point with band energies (20 atoms, 12 k-points, bands at 1 k-point): 16 s on 4 vCPUs (AMD EPYC).", "HSE06 single point with band energies (20 atoms, 45 k-points, bands at 4 k-points): 68 s on 32 vCPUs (AMD EPYC).", "HSE06 single point (40 atoms, 3 k-points, cell with vacuum): 11 min on 16 vCPUs (AMD EPYC).", "HSE06 single point, 2 runs (60 atoms, cell with vacuum): 82 min (4 k-points) and 1.9 h (5 k-points) on 32 vCPUs (Intel Xeon).", "Together these used 122 vCPU-hours.", "These runs were for 3 cuts of its faces together."]}}